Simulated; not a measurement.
{"property": "energy of a planar fault", "host": "SiC", "host_structure": "6H", "fault": "triple Shockley stacking fault (9,3) on (0 0 0 1)", "series": ["The triple Shockley stacking fault (9,3) on (0 0 0 1) in 6H crystals", "Planar faults in 6H-SiC"], "definition": "The energy is the excess over the perfect crystal, for each unit of the fault's area. The fault's numbers are Zhdanov's, counted towards the Si face.", "method": "r²SCAN, with plane waves and PAW, in a periodic cell of 48 atoms with no vacuum, and one fault in its 60 Å. The stacking defines the structure, so none was searched for. The atoms and the cell relaxed along the normal, keeping the threefold symmetry. The plane waves faded out smoothly about a cutoff of 390 eV, with Gaussian smearing of 0.01 eV, and energies are taken to zero width. It was relaxed on 9×9×1 k-points, and its energy is on 15×15×1. The DFT code's search for lower electronic states ran on each final structure, and included magnetic ones. HSE06, PBEsol and LDA repeated it as single points on r²SCAN's structures, at 390, 390 and 390 eV. The structures were scaled by 1.000 for PBEsol and 0.994 for LDA, which brings the pure host to that functional's own volume. HSE06 took the coarser mesh, and its energies add r²SCAN's change from that to the finer one. TASK gave band edges alone. There is no spin–orbit coupling, and no vibration or temperature. Neighbours are listed out to 2.30 Å, or to 1.22 times the nearest one's distance if that is more.", "known_errors": "Against measured intrinsic, I2 and single Shockley faults in 20 semiconductors, the median error was 10% (6 mJ/m²) in r²SCAN, 11% in HSE06, 18% in PBEsol and 29% in LDA. r²SCAN missed by a factor of 1.7 to 4.6 in ZnO, where it was low, and in GaN, InN, BeO, ZnS and ZnSe, where it was high. Other stackings' energies weren't checked. Cells half as long again moved 14 faults' energies by 1.2 mJ/m² (0.5%) on average, and at most by 9 (2.5%).", "fault_energy_mJ_per_m2": {"r2SCAN": 5.9, "HSE06": 15.1, "PBEsol": 28.7, "LDA": 27.2}, "agreement": "The methods agree on the sign. They span 22.8, or 119% of their mean size.", "band_edges": {"about": "These are one-electron levels of the repeated cell, with no exciton. Each shift is from the perfect crystal's edge, aligned by the atoms' potentials midway between faults, and a narrowing over the gap means that the bands overlap. r²SCAN looked for the edges at the crystal's valleys and along lines of the plane's zone, and the other functionals took its best k-points, which are in the cell's first two reciprocal vectors. A share is a level's within 14 Å of a fault's middle, where 46% of the atoms lie. A level that the fault binds weakly or repels depends on the faults' spacing, and on the field that their steps of potential leave between them. A shift away from the gap comes from the repetition, and a lone fault has none. Against 12 measured falls of an exciton's energy at stacking faults, HSE06's narrowing had a median error of 23% (0.03 eV). It was within 15% for six of seven faults in 4H-SiC and 78% too large for the (4,1) fault, and 31 to 52% too small in GaN, ZnO and GaAs. Other boundaries' levels weren't checked. Cells half as long again moved five narrowings by 0.02 eV (14%) on average, and more than doubled 3C-SiC's, which is polar.", "HSE06": {"perfect_gap_eV": 2.913, "narrowing_eV": 0.607, "last_filled_level": {"shift_eV": 0.043, "share_near_a_fault": 0.57, "k_in_the_plane": [0.0, 0.0]}, "first_empty_level": {"shift_eV": -0.564, "share_near_a_fault": 0.99, "k_in_the_plane": [0.5, 0.0]}}, "r2SCAN": {"perfect_gap_eV": 2.395, "narrowing_eV": 0.592, "last_filled_level": {"shift_eV": 0.044, "share_near_a_fault": 0.58, "k_in_the_plane": [0.0, 0.0]}, "first_empty_level": {"shift_eV": -0.548, "share_near_a_fault": 0.99, "k_in_the_plane": [0.5, 0.0]}}, "TASK": {"perfect_gap_eV": 2.715, "narrowing_eV": 0.642, "last_filled_level": {"shift_eV": 0.053, "share_near_a_fault": 0.6, "k_in_the_plane": [0.0, 0.0]}, "first_empty_level": {"shift_eV": -0.589, "share_near_a_fault": 0.99, "k_in_the_plane": [0.5, 0.0]}}, "agreement_on_the_narrowing": "The methods agree on the sign. They span 0.05, or 8% of their mean size."}, "rise_in_an_electron's_potential_energy_across_the_fault_towards_the_cation_face_eV": {"r2SCAN": -0.239, "HSE06": -0.243, "PBEsol": -0.231, "LDA": -0.231}, "at_the_fault_r2SCAN": {"energy_for_each_cell_of_the_plane_meV": 3.0, "area_of_that_cell_ang2": 8.21, "on_the_coarser_mesh_mJ_per_m2": 5.9, "expansion_along_the_normal_ang": -0.014, "layers_by_cubic_or_hexagonal_stacking": "chcchcchcccccccchcchcchc", "nearest_inequivalent_atoms": [{"element": "C", "height_ang": -5.35, "stacking": "cubic", "neighbours_ang": "4 Si at 1.886", "bader_charge_e": -2.89}, {"element": "Si", "height_ang": -4.72, "stacking": "cubic", "neighbours_ang": "4 C at 1.886", "bader_charge_e": 2.89}, {"element": "C", "height_ang": -2.83, "stacking": "cubic", "neighbours_ang": "4 Si at 1.886", "bader_charge_e": -2.89}, {"element": "Si", "height_ang": -2.2, "stacking": "cubic", "neighbours_ang": "4 C at 1.886", "bader_charge_e": 2.89}, {"element": "C", "height_ang": -0.32, "stacking": "cubic", "neighbours_ang": "4 Si at 1.886", "bader_charge_e": -2.89}, {"element": "Si", "height_ang": 0.31, "stacking": "cubic", "neighbours_ang": "4 C at 1.886", "bader_charge_e": 2.89}, {"element": "C", "height_ang": 2.2, "stacking": "cubic", "neighbours_ang": "4 Si at 1.886", "bader_charge_e": -2.89}, {"element": "Si", "height_ang": 2.83, "stacking": "cubic", "neighbours_ang": "4 C at 1.886", "bader_charge_e": 2.89}, {"element": "C", "height_ang": 4.71, "stacking": "cubic", "neighbours_ang": "4 Si at 1.886", "bader_charge_e": -2.89}, {"element": "Si", "height_ang": 5.34, "stacking": "cubic", "neighbours_ang": "4 C at 1.886", "bader_charge_e": 2.89}]}, "perfect_crystal_r2SCAN": {"space_group": "P6_3mc (186)", "unstrained_cell_to_which_the_indices_refer": {"a_ang": 3.079, "b_ang": 3.079, "c_ang": 15.107, "alpha": 90.0, "beta": 90.0, "gamma": 120.0}, "bulk_modulus_at_fixed_shape_and_sites_GPa": 227, "unstrained_gap_eV": 2.4, "atoms": [{"element": "C", "neighbours_ang": "3 Si at 1.884, 1 Si at 1.894", "bader_charge_e": -2.89}, {"element": "Si", "neighbours_ang": "4 C at 1.885", "bader_charge_e": 2.9}, {"element": "C", "neighbours_ang": "4 Si at 1.886", "bader_charge_e": -2.89}, {"element": "Si", "neighbours_ang": "3 C at 1.886, 1 C at 1.894", "bader_charge_e": 2.88}]}, "structure_r2SCAN": {"space_group": "P3m1 (156)", "cell_ang": [[3.079, 0.0, 0.0], [1.539, 2.666, 0.0], [0.0, 0.0, 60.414]], "atoms_ang": ["Si 0.000 0.000 0.006", "C 0.000 0.000 1.893", "Si 3.079 1.777 2.526", "C 3.079 1.777 4.419", "Si 0.000 0.000 5.044", "C 0.000 0.000 6.932", "Si 1.539 0.889 7.560", "C 1.539 0.889 9.447", "Si 3.079 1.777 10.079", "C 3.079 1.777 11.972", "Si 1.539 0.889 12.598", "C 1.539 0.889 14.486", "Si 0.000 0.000 15.113", "C 0.000 0.000 17.000", "Si 3.079 1.777 17.633", "C 3.079 1.777 19.526", "Si 0.000 0.000 20.151", "C 0.000 0.000 22.039", "Si 1.539 0.889 22.667", "C 1.539 0.889 24.555", "Si 3.079 1.777 25.182", "C 3.079 1.777 27.070", "Si 0.000 0.000 27.698", "C 0.000 0.000 29.586", "Si 1.539 0.889 30.213", "C 1.539 0.889 32.101", "Si 3.079 1.777 32.729", "C 3.079 1.777 34.617", "Si 0.000 0.000 35.244", "C 0.000 0.000 37.132", "Si 1.539 0.889 37.759", "C 1.539 0.889 39.647", "Si 3.079 1.777 40.279", "C 3.079 1.777 42.172", "Si 1.539 0.889 42.798", "C 1.539 0.889 44.685", "Si 0.000 0.000 45.313", "C 0.000 0.000 47.200", "Si 3.079 1.777 47.832", "C 3.079 1.777 49.726", "Si 0.000 0.000 50.351", "C 0.000 0.000 52.239", "Si 1.539 0.889 52.866", "C 1.539 0.889 54.754", "Si 3.079 1.777 55.386", "C 3.079 1.777 57.279", "Si 1.539 0.889 57.905", "C 1.539 0.889 59.792"]}, "run_times": ["r²SCAN relaxation of the perfect crystal, in the DFT code (12 atoms): 18 s on 8 vCPUs (AMD EPYC).", "r²SCAN relaxation of a fault, with single points of it and of the perfect crystal, in the DFT code (48 atoms): 164 s on 16 vCPUs (AMD EPYC).", "HSE06 single points on r²SCAN's structures, in the DFT code (48 atoms): 324 s on 16 vCPUs (Intel Xeon).", "PBEsol search for the perfect crystal's volume, in the DFT code (12 atoms): 4 s on 8 vCPUs (AMD EPYC).", "PBEsol single points on r²SCAN's structures, in the DFT code (48 atoms): 51 s on 16 vCPUs (Intel Xeon 6975P-C).", "LDA search for the perfect crystal's volume, in the DFT code (12 atoms): 7 s on 8 vCPUs (AMD EPYC).", "LDA single points on r²SCAN's structures, in the DFT code (48 atoms): 91 s on 16 vCPUs (Intel Xeon).", "TASK single points on r²SCAN's structures, in the DFT code (48 atoms): 113 s on 16 vCPUs (Intel Xeon)."]}